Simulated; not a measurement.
{"title": "A matched pair for the selective deposition of SiO₂: SiH₂(NEt₂)₂, with no inhibitor, on Mo(110) and on SiO₂", "precursor": "SiH₂(NEt₂)₂ [bis(diethylamino)silane]", "series": ["Selective deposition: SiH₂(NEt₂)₂ [bis(diethylamino)silane], with no inhibitor, on two surfaces. The first is each member in turn, and the second is amorphous SiO₂ with 4.1 OH per nm²", "Selective deposition: each precursor, with no inhibitor, on two surfaces. The first is bare Mo(110), and the second is amorphous SiO₂ with 4.1 OH per nm²"], "method": "Plane-wave PAW DFT, on periodic slabs. Learned potentials quenched any glass and proposed the poses and paths, and r²SCAN+rVV10 refined the lowest, so it gives the structures, bond lengths and charges. The other functionals' energies are single points on those structures, with hybrids only where the slab has a gap. A lower pose or path may exist, and only a few sorts of first reaction were searched.", "known_errors": "Such calculations failed our test of whether they predict a measured selectivity. A kinetic rule, which we fixed beforehand, turned their energies into a call of growth on one surface, on the other, or with no selectivity. It was right for 22 of 50 published cases (44%), where always saying “no selectivity” is right for 25. Of the 25 selective cases it got 6 and had 3 backwards, and it called 9 of the other 25 selective. Where all the functionals agreed it was right for 19 of 38. On 24 further cases it got 11, as does that same guess. This tests the slabs, the energies and that rule together, and says nothing of any one energy's accuracy. The simpler comparisons of rates that are given here weren't tested themselves, and neither they nor the methods' agreement should be read as a forecast of whether or where a film grows. Each surface is one small, ideal patch, which is taken to stay as it is. A rate is that of the most reactive site that was found, however scarce, so a face with few such sites can seem as reactive as one with many. Steps, grain boundaries, dirt, later reactions, the precursor's decomposition in the gas and the growth of nuclei are left out, so a ratio of first steps' rates isn't a film's selectivity. This method's transition states missed our check against measurements: r²SCAN+rVV10 put 18 of 19, mostly of small molecules on silicon and metals, lower against the gas than experiments do, and was off by 0.38 eV on average (76% of their mean size, or 3.7 decades in a rate at 250 °C), and rev-vdW-DF2 by 0.30 eV (59%). A second check judged r²SCAN+rVV10's mean errors by pass marks that we fixed beforehand. Its measurements are mostly of small molecules, and its desorptions mostly of weakly bound ones, near 200 K. The 55 free-energy barriers to desorption from metals were 22% off, mostly too high, which passes, but is no better than guessing one value for all (rev-vdW-DF2 was 30% off, mostly too low, and misses). Without Au and Ag r²SCAN+rVV10's error is 32%, which would miss. The 31 on bare oxides and graphite were 18% off, which passes (rev-vdW-DF2 was 29% off, and misses). The 20 prefactors of desorption were 1.5 decades off, mostly too high, which only just passes, but is no better than guessing one value for all. The 16 free-energy barriers to a first reaction on metals were 26% off, mostly too low, which misses (rev-vdW-DF2 was 26% off, mostly too low, and misses). The 14 free-energy barriers to a layer's decomposition on metals were 51% off, mostly too high, which misses, and is no better than guessing one value for all (rev-vdW-DF2 was 50% off, and misses). The worst was four times too high, in a perfect layer that left its fragments no free site, and 3 more layers gave no value. The 10 chances that a precursor reacts at a collision were 4.2 decades off, too high in 8, which misses, and is no better than guessing one value for all (rev-vdW-DF2 was 4.0 decades off, too high in 8, and misses). About half of those references are our estimates from the dose that saturates a face, whereas the calculation is for its best site. The 12 chances that H₂ or CH₄ reacts at a collision with a metal were 1.6 decades off, too high in 12, which passes (rev-vdW-DF2 was 1.0 decades off, too high in 10, and passes). The 43 full layers' densities were 27% off, which misses. On metals the outcome was right for 42 of 43 molecules that react on heating, and 18 of 27 that leave whole, which misses. Another 5 of its slowest cases hadn't ended. No rate was checked for a precursor of Mo, Ru or Hf, on a native oxide, or for any precursor on a layer. The SiO₂ slab isn't in its lowest form. The values here count from the slab as it was prepared, unless they say otherwise.", "definitions": "Energies are electronic ones, in eV, with no zero-point term. A binding energy, a top and a reaction energy count from the surface and the molecule apart, and are negative where they lie lower. A reaction's top is its highest saddle, or what stands in for one, and its products may lie higher still. Its barrier is that top above the whole molecule's bound state, as it's given. No barrier was searched between that state and the gas or a path's start, so the desorption barrier is taken as the binding's size. A reaction's values are those of the site where its path was followed, and its product may lie lower at another. A table of the fastest reaction's rates takes each method's own fastest at each temperature. A star marks what is bound to the surface, and ·H a molecule or ligand that has taken up a hydrogen.", "rates": {"about": "Rates are by transition-state theory, from each named method's energies on r²SCAN+rVV10's structures, with a value for each temperature. The spread is the range of the methods' logarithms. rev-vdW-DF2 and optB88-vdW are close kin, so their agreement shows little. Gases are ideal, with their translation, rigid rotation, symmetry number and spin. Calculated vibrations are r²SCAN+rVV10's harmonic ones, of the whole molecule and of the surface's light atoms that it engages. A small imaginary one counts as real, and any under 50 cm⁻¹ is raised to that. Estimated vibrations come from a rule of ours, which turns a gas's rigid motions into soft vibrations and is fitted to calculated ones, so their prefactors are only typical ones. On 919 calculated states, most of them outside that fit, it misses the free energy's thermal part by 12% on average (about 13-fold in a rate at 280 °C), and by far more with bulky ligands, so it's shifted to match a like calculated state where there is one. Every site is taken to cover 0.2 nm², to match the calculated one, to ignore its neighbours and to trap each molecule that strikes it while it's empty. Desorption follows from that by detailed balance. “At once” marks a constant over kT/h, about 10¹³ s⁻¹, where this theory fails and no spread is given. A reaction's rate is how fast an unreacted site is converted for good, if that were its only reaction. A product can fall back until its by-product leaves, or until a further step uses it up, which is assumed to take a second. Only the time that a site spends unreacted is counted, so a rate can exceed that step's. A reaction with no barrier, whose product lies below the bound molecule, is taken straight from the gas, with no wait as that molecule, so its rate is an upper limit. An H atom that splits off an arriving molecule on a metal is assumed not to return. The rate includes the wait for a molecule, so it can't exceed the collisions, and methods that all reach that limit may still differ on the barrier. Tunnelling, other conformers and a weakly bound molecule's free gliding are left out, so the spread isn't the whole error. These are single steps on an ideal face, and not rates of growth.", "celsius": [150, 250, 350], "pressures_Pa": {"precursor": 10}}, "surfaces": {"Mo(110)": {"is": "bare Mo(110)", "work_function_eV": {"r²SCAN+rVV10": 4.74}}, "SiO₂": {"is": "amorphous SiO₂ with 4.1 OH per nm²", "note": "This is one patch of 1.5 nm² of one glass, whose sites differ from each other and from other patches'. It has strained small rings, and hollows about 5 Å deep.", "its_form_here": "These are the values of another form of the surface, 0.02 eV below the prepared one in r²SCAN+rVV10, to which it relaxed once a molecule was taken off.", "slab's_band_edges_from_the_vacuum_eV": {"r²SCAN+rVV10": {"highest_filled": -7.94, "lowest_empty": -1.73}, "HSE06-D3(BJ)": {"highest_filled": -8.88, "lowest_empty": -1.54}}}}, "precursor_on_the_clean_surfaces": {"Mo(110)": {"cell": "1.12 nm², 64 atoms before the gas, 3×3 k-points and 510 eV", "doubts": ["Some of these results are doubtful; see the notes after them."], "whole_molecule": {"held_by": "3 bonds between its Si and the face's Mo, 2 bonds between its H and the face's Mo and 1 bond between its N and the face's Mo", "shortest_distances_Å": {"its Si to the face's Mo": 2.53, "its H to the face's Mo": 1.82, "its N to the face's Mo": 2.37}, "its_most_stretched_bond": "Si–H, by 13%", "bader_charge_of_the_bound_molecule_e": -0.65, "binding_energy_eV": {"r²SCAN+rVV10": -3.65, "rev-vdW-DF2": -3.24, "optB88-vdW": -3.2, "spread": "0.45 eV (12%)"}, "vibrations": "calculated", "desorption": {"log10_prefactor_per_second_at_250_C": 20.5, "log10_rate_constant_per_second": {"r²SCAN+rVV10": [-22.8, -14.5, -8.9], "rev-vdW-DF2": [-18.0, -10.6, -5.6], "optB88-vdW": [-17.4, -10.1, -5.2], "spread": [5.4, 4.4, 3.7]}}}, "fastest_reaction_by_r²SCAN+rVV10_at_250_C": {"equation": "SiH₂(NEt₂)₂ → SiH(NEt₂)₂* + H*", "doubts": ["Some of these results are doubtful; see the notes after them."], "sort": "scission of its Si–H bond", "bader_charge_of_the_gas's_atoms_at_its_end_e": -0.88, "reaction_energy_eV": {"r²SCAN+rVV10": -3.77, "rev-vdW-DF2": -3.36, "optB88-vdW": -3.28, "spread": "0.49 eV (13%)"}, "vibrations": "calculated", "notes_on_the_results": {"doubts": ["No barrier was found on the path to its product, so its rate is an upper limit.", "On its path the molecule comes near its periodic image, so the values include that contact."]}}, "log10_rate_of_the_fastest_reaction_per_site_per_second": {"r²SCAN+rVV10": [4.3, 4.2, 4.2], "rev-vdW-DF2": [4.3, 4.2, 4.2], "optB88-vdW": [4.3, 4.2, 4.2], "spread": [0.0, 0.0, 0.0]}, "other_reactions": [{"equation": "SiH₂(NEt₂)₂ → C₈H₂₁N₂Si* + H*, by C–H scission", "r²SCAN+rVV10": {"top_eV": -2.95, "reaction_energy_eV": -4.19}}], "notes_on_the_results": {"doubts": ["The bound molecule comes within 2.4 Å of its periodic image, so its energy includes that contact."]}}, "SiO₂": {"cell": "1.45 nm², 101 atoms before the gas, 1×1 k-points and 540 eV", "whole_molecule": {"held_by": "1 hydrogen bond between its N and the face's H", "shortest_distances_Å": {"its N to the face's H": 1.64}, "its_most_stretched_bond": "Si–N, by 3%", "bader_charge_of_the_bound_molecule_e": 0.12, "binding_energy_eV": {"r²SCAN+rVV10": -1.17, "rev-vdW-DF2": -1.11, "optB88-vdW": -1.46, "HSE06-D3(BJ)": -1.25, "ωB97M-V": -1.16, "spread": "0.35 eV (30%)"}, "vibrations": "calculated", "desorption": {"log10_prefactor_per_second_at_250_C": 19.6, "log10_rate_constant_per_second": {"r²SCAN+rVV10": [6.8, 9.2, 10.9], "rev-vdW-DF2": [7.4, 9.7, 11.3], "optB88-vdW": [3.2, 6.4, 8.5], "HSE06-D3(BJ)": [5.7, 8.4, 10.2], "ωB97M-V": [6.8, 9.3, 10.9], "spread": [4.2, 3.3, 2.8]}}}, "fastest_reaction_by_r²SCAN+rVV10_at_250_C": {"equation": "O–H* + SiH₂(NEt₂)₂ → O–SiH₂(NEt₂)* + HNEt₂", "doubts": ["Some of these results are doubtful; see the notes after them."], "sort": "exchange of its NEt₂ with the face's O–H", "lengths_at_its_top_Å": {"O–H, parting": 1.36, "H–N, forming": 1.03, "Si–O, forming": 2.29}, "barrier_eV": {"r²SCAN+rVV10": 0.17, "rev-vdW-DF2": 0.18, "optB88-vdW": 0.25, "HSE06-D3(BJ)": 0.27, "ωB97M-V": 0.19, "spread": "0.10 eV (59%)"}, "top_eV": {"r²SCAN+rVV10": -1.0, "rev-vdW-DF2": -0.94, "optB88-vdW": -1.21, "HSE06-D3(BJ)": -0.98, "ωB97M-V": -0.97, "spread": "0.27 eV (27%)"}, "reaction_energy_with_the_by_product_in_the_gas_eV": {"r²SCAN+rVV10": -0.92, "rev-vdW-DF2": -0.85, "optB88-vdW": -0.97, "HSE06-D3(BJ)": -0.94, "ωB97M-V": -0.92, "spread": "0.12 eV (13%)"}, "the_same_with_the_product_settled_to_a_lower_form_which_the_rates_do_not_use_eV": {"r²SCAN+rVV10": -1.19, "rev-vdW-DF2": -1.11, "optB88-vdW": -1.37, "HSE06-D3(BJ)": -1.25, "ωB97M-V": -1.25, "spread": "0.26 eV (22%)"}, "desorption_barrier_of_the_by_product_eV": {"r²SCAN+rVV10": 0.46, "rev-vdW-DF2": 0.42, "optB88-vdW": 0.7, "HSE06-D3(BJ)": 0.55, "ωB97M-V": 0.56, "spread": "0.28 eV (61%)"}, "vibrations": "calculated", "log10_prefactor_per_second_at_250_C": 11.1, "notes_on_the_results": {"doubts": ["An approximate top stands in for its transition state, so its rate is rough.", "Its top is a saddle that a separate search of ours found, and wasn't converged again here."]}}, "log10_rate_of_the_fastest_reaction_per_site_per_second": {"r²SCAN+rVV10": [4.3, 3.9, 2.8], "rev-vdW-DF2": [4.3, 3.5, 2.3], "optB88-vdW": [4.3, 4.2, 4.0], "HSE06-D3(BJ)": [4.3, 3.8, 2.7], "ωB97M-V": [4.3, 3.7, 2.6], "spread": [0.0, 0.7, 1.7]}, "other_reactions": [{"equation": "O–H* + SiH₂(NEt₂)₂ → O–SiH(NEt₂)₂* + H₂", "r²SCAN+rVV10": {"top_eV": 0.21, "reaction_energy_with_the_by_product_in_the_gas_eV": -1.98}}]}}, "comparison": {"about": "These are calculated steps on ideal slabs, and no forecast of whether or where a film grows, even where the methods agree. A rule that we built on such steps called 22 of 50 published cases of selective deposition rightly (44%), where always saying “no selectivity” gets 25. What follows comes from the same states as the rates above. The precursor's uptake is how often an empty site gains it for at least a second. Where the bound molecule stays that long, every collision is assumed to count, less any that a calculated saddle before that state turns back. Otherwise it's the collisions times the chance of its likeliest reaction that leaves its central atom there. It has a range where a product can fall back or carry that atom off, or where the whole molecule, if it ignored its neighbours, would fill most sites but leaves within a second, as the further step that uses that state up takes a second or no time. Where r²SCAN+rVV10 has a by-product leave within that second, its calculated exit is the further step, and gives no range.", "log10_of_the_precursor's_uptake_on_Mo(110)_over_that_on_SiO₂": {"r²SCAN+rVV10": [0.0, 0.3, 1.4], "rev-vdW-DF2": [0.0, 0.7, 1.9], "optB88-vdW": [0.0, 0.0, 0.2], "spread": [0.0, 0.7, 1.7]}, "at_250_C": "By r²SCAN+rVV10, on Mo(110) the precursor binds by 3.6 eV and stays, and is assumed to be taken up at every collision, which is an upper limit, as any barrier on its way in is left out. On SiO₂ the precursor is taken up by reacting (O–H* + SiH₂(NEt₂)₂ → O–SiH₂(NEt₂)* + HNEt₂), at very roughly 10^4 s⁻¹. On SiO₂ the top is approximate, so the rate is rough. On SiO₂ part of that reaction's way has no calculated top, so the rate may be too high. Its calculated uptake is within tenfold on the two by all 3 methods. It's over 1 s⁻¹ on both by all 3 methods."}, "run_times": {"about": "Measured hours of all the calculations that this pair draws on, most of which other records share. A card is a GPU.", "programs": ["dft", "dft", "PET-MAD-S 1.6.0", "simple-dftd3 1.7"], "r²SCAN+rVV10": {"core_hours": 405.19}, "rev-vdW-DF2": {"core_hours": 25.88}, "optB88-vdW": {"core_hours": 27.54}, "HSE06-D3(BJ)": {"core_hours": 2.39, "card_hours": 0.06}, "ωB97M-V": {"core_hours": 5.04, "card_hours": 0.12}, "searches, and other runs": {"core_hours": 90.79, "card_hours": 0.07}}}